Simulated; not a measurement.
{"formula": "SiC", "crystal": "4H-SiC", "space_group": "P6_3mc", "property": "how much a point defect lowers the lattice thermal conductivity", "of": {"defect": "Mn on Si's site", "site": "2a (0, 0, 0)", "charge": -2, "unpaired_electrons": 5, "guest's_distance_from_that_site_in_r²SCAN_Å": 0.03, "masses_amu": {"Mn": 54.9, "Si": 28.1}, "1e20_per_cm3_as_percent_of_the_atoms": 0.1}, "series": ["Defects on Si's site in 4H-SiC, at a charge of −2, as scatterers of heat", "Mn on Si's site in 4H-SiC, at each charge, as a scatterer of heat", "Mn on Si's site in different crystals, at a charge of −2, as a scatterer of heat"], "method": {"programs": "VASP 6.6.1 for the forces, phono3py 4.13 for three-phonon scattering and the Boltzmann equation, FourPhonon 1.3 for four-phonon scattering, and our own scripts for the sum over the three lowest branches, isotope scattering (by Tamura's formula), relaxations, force constants and T-matrix", "steps": ["The defect's spin and starting structure were taken from a separate search of ours in VASP, among several structures. By that search's energies in r²SCAN, set against HSE06's band edges, this is its stable charge for Fermi levels from 2.48 to 3.14 eV above the valence-band top, in a gap of 3.14 eV.", "It was relaxed in r²SCAN in supercells of 72 and 256 sites, and from r²SCAN's structure in HSE06 and in PBEsol in 72, each at that method's own lattice constants, in a uniform background charge, with its spin held. Since one k-point can distort a defect in the small supercell, r²SCAN relaxed it there with 3 symmetric ones, and the force that one alone then leaves was taken out of the other two methods' relaxations. Its distances and stretching constants are given for the large supercell in r²SCAN, and for the small one in the other two. ", "In each of those, force constants were calculated for the guest and its first neighbours, and for any far-moved or spin-bearing atoms and their neighbours, by moves of ±0.02 Å, with symmetry used for equivalent atoms. In r²SCAN's small supercell that was done for the nearest 18 atoms, out to about the second neighbours, and every method takes the outer ones' part from there. HSE06 and PBEsol take the change from the small supercell to the large one from r²SCAN. Further out, to about 8 Å, the change in the force constants comes from the defect's strain and the pure crystal's third-order constants.", "Each phonon's rate of scattering is the T-matrix's, which holds to all orders for one defect in an endless crystal (after Mingo and others, 2010). It's averaged over the defect's orientations, multiplied by the concentration, and added to the phonon's other rates. A rate that is given for a frequency is a weighted mean over the phonons within about 12% of it, each scaled to it as the fourth power (or within about 20% and as the square, for the pure crystal's). So near a sharp resonance it can be far from the rate at that very frequency. Mass and bonds interfere, so their separate parts don't add up to the whole. A resonance here is a frequency at which one scattering channel's phase shift rises through an odd multiple of π/2, where that channel scatters as strongly as it can. It may be sharp or very broad, and is counted only if the shift goes on by at least 0.1π before it falls back. The shifts are found with the crystal's spectrum smoothed over about 0.2% of its highest frequency, so a resonance that needs a sharper feature of that spectrum, such as a flat band's edge, isn't counted. In 200 tests on coarser grids of frequencies and wavevectors, 96% gave the same result within 3%. In the others the lowest resonance moved by up to 60%, or was found on only one grid.", "The pure crystal was relaxed in each method, at 0 K and with no thermal expansion. HSE06's was relaxed in r²SCAN with the hybrid's change in the forces and stress added, as found in a supercell of 72 atoms.", "Its harmonic force constants come from moving each atom by ±0.02 Å, in r²SCAN in a supercell of 256 atoms. HSE06's and PBEsol's are those, plus the method's own difference from r²SCAN in 72 atoms. Each supercell has one k-point, away from Γ, and a cutoff of 420 eV. The dipoles' long-range part has VASP's Born charges in PBEsol, and the electronic permittivity in r²SCAN from our DFT code. It's multiplied by 1.02 in HSE06 and 0.92 in PBEsol, as fitted to their distant force constants.", "Its third- and fourth-order constants were fitted to the forces in small, randomly shaken supercells, in r²SCAN and in PBEsol. HSE06 has no fit of its own. It takes r²SCAN's, with the third order multiplied by 1.03, the ratio of the two methods' cubic forces in one shaken supercell.", "The conductivity is the lattice's alone, with three-phonon, four-phonon and natural isotope scattering, and is a mean over directions unless one is named. Relaxation times were summed over a mesh of 3,703 wavevectors, except in the three lowest branches, which our own script summed over 6,000 distinct ones that crowd towards Γ. There the three- and four-phonon rates are interpolated, with the three-phonon ones near Γ calculated on meshes two and four times as fine. For longer waves than were calculated, both are taken to fall as the square of the frequency. What the full solution of the Boltzmann equation adds to the relaxation times' result was taken from a mesh of 1,125 wavevectors, and the tunnelling between branches was added."], "known_error": "This method missed our pass mark against measurements at 300 K. For 11 impurities that give few free carriers, r²SCAN's added thermal resistivity is typically off by a factor of 1.6, either way, where the mark was 1.5. The worst three are off by 2.5 to 3, and the conductivity itself typically by 22%. Of 21 pairs of their samples that differ clearly, 15 are in the right order. A twelfth impurity gave no result. It's much worse for dopants that give free carriers. For five in Si, 3C-SiC and GaN, the measured added resistivity is typically four times r²SCAN's, and can be far more, probably because the carriers' own scattering is left out. So these values aren't those of a crystal with that many free carriers. The change in the force constants is cut off beyond the nearest atoms, in every method alike. Against r²SCAN's own forces for a frozen sound wave, on ten dopants, that put the bonds' part of the scattering off by about 10% in the middle of the acoustic band, and by a typical factor of 1.5 (2.7 at worst) at the lowest frequencies tested, either way. Against published calculations of 12 defects, r²SCAN's added resistivity is within 40% for nine. For three shallow dopants it's about two to four times smaller than theirs, which we haven't explained."}, "results": {"r²SCAN": {"mean_conductivity_at_300_K_without_free_carriers_W_per_m_K": {"pure": 412, "1e17 per cm³": 411, "1e18 per cm³": 399, "1e19 per cm³": 335, "1e20 per cm³": 197, "1e21 per cm³": 85.2}, "defects_per_cm3_that_lower_it_by": {"a tenth": 4e+18, "half": 8.6e+19}, "with_1e20_defects_per_cm3": {"fall_at_300_K_percent": 52, "added_thermal_resistivity_at_300_K_m_K_per_kW": 2.7, "conductivity_at_300_K_with_part_of_the_scattering_W_per_m_K": {"the change of mass alone": 274, "the change of the bonds alone": 256}, "other_conductivities_W_per_m_K": {"across c, at 300 K": {"pure": 438, "with_defects": 202}, "along c, at 300 K": {"pure": 360, "with_defects": 186}, "at 200 K": {"pure": 898, "with_defects": 350}, "at 400 K": {"pure": 260, "with_defects": 141}, "at 600 K": {"pure": 150, "with_defects": 94.5}, "with boundaries that limit free paths to 20 nm, at 300 K": {"pure": 32.1, "with_defects": 24.8}, "with boundaries that limit free paths to 100 nm, at 300 K": {"pure": 93.8, "with_defects": 52.4}, "with boundaries that limit free paths to 1000 nm, at 300 K": {"pure": 233, "with_defects": 95.8}}, "below_which_half_of_the_heat_is_carried_by_relaxation_times_at_300_K": {"frequency_THz": {"pure": 5.1}, "free_path_nm": {"pure": 700}}, "mean_scattering_rates_of_phonons_at_300_K_per_ns": {"2 THz": {"by_the_defects": 0.21, "by_their_mass_alone": 0.07, "by_their_bonds_alone": 0.11, "in_the_pure_crystal": 1.9}, "3 THz": {"by_the_defects": 1.5, "by_their_mass_alone": 0.41, "by_their_bonds_alone": 0.56, "in_the_pure_crystal": 6.6}, "4 THz": {"by_the_defects": 9.6, "by_their_mass_alone": 1.6, "by_their_bonds_alone": 2.0, "in_the_pure_crystal": 6.6}, "6 THz": {"by_the_defects": 310, "by_their_mass_alone": 18, "by_their_bonds_alone": 26, "in_the_pure_crystal": 22}, "8 THz": {"by_the_defects": 88, "by_their_mass_alone": 100, "by_their_bonds_alone": 150, "in_the_pure_crystal": 30}, "12 THz": {"by_the_defects": 99, "by_their_mass_alone": 42, "by_their_bonds_alone": 86, "in_the_pure_crystal": 100}}}, "lowest_resonance": {"frequency_THz": 5.6}, "the_guest's_neighbours": [{"to": "4 C", "distance_Å": 2.06, "stretching_constant_eV_per_Å2": 7.9}], "Si's_neighbours_in_the_pure_crystal": [{"to": "4 C", "distance_Å": 1.88, "stretching_constant_eV_per_Å2": 10.2}], "principal_stiffnesses_against_moving_that_atom_alone_eV_per_Å2": {"Mn": [14.6, 14.6, 15.7], "Si in the pure crystal": [25.7, 26.7, 26.7]}}, "HSE06": {"mean_conductivity_at_300_K_without_free_carriers_W_per_m_K": {"pure": 454, "1e17 per cm³": 452, "1e18 per cm³": 436, "1e19 per cm³": 359, "1e20 per cm³": 207, "1e21 per cm³": 87.9}, "defects_per_cm3_that_lower_it_by": {"a tenth": 3.3e+18, "half": 7.4e+19}, "with_1e20_defects_per_cm3": {"fall_at_300_K_percent": 54, "added_thermal_resistivity_at_300_K_m_K_per_kW": 2.6, "conductivity_at_300_K_with_part_of_the_scattering_W_per_m_K": {"the change of mass alone": 296, "the change of the bonds alone": 274}, "other_conductivities_W_per_m_K": {"across c, at 300 K": {"pure": 482, "with_defects": 213}, "along c, at 300 K": {"pure": 396, "with_defects": 196}, "at 200 K": {"pure": 973, "with_defects": 361}, "at 400 K": {"pure": 287, "with_defects": 149}, "at 600 K": {"pure": 165, "with_defects": 101}, "with boundaries that limit free paths to 20 nm, at 300 K": {"pure": 33.0, "with_defects": 25.5}, "with boundaries that limit free paths to 100 nm, at 300 K": {"pure": 98.2, "with_defects": 54.4}, "with boundaries that limit free paths to 1000 nm, at 300 K": {"pure": 251, "with_defects": 99.4}}, "below_which_half_of_the_heat_is_carried_by_relaxation_times_at_300_K": {"frequency_THz": {"pure": 5.1}, "free_path_nm": {"pure": 820}}, "mean_scattering_rates_of_phonons_at_300_K_per_ns": {"2 THz": {"by_the_defects": 0.21, "by_their_mass_alone": 0.07, "by_their_bonds_alone": 0.11, "in_the_pure_crystal": 1.8}, "3 THz": {"by_the_defects": 1.5, "by_their_mass_alone": 0.41, "by_their_bonds_alone": 0.59, "in_the_pure_crystal": 6.0}, "4 THz": {"by_the_defects": 10, "by_their_mass_alone": 1.6, "by_their_bonds_alone": 2.1, "in_the_pure_crystal": 5.9}, "6 THz": {"by_the_defects": 310, "by_their_mass_alone": 18, "by_their_bonds_alone": 30, "in_the_pure_crystal": 20}, "8 THz": {"by_the_defects": 87, "by_their_mass_alone": 97, "by_their_bonds_alone": 140, "in_the_pure_crystal": 30}, "12 THz": {"by_the_defects": 97, "by_their_mass_alone": 42, "by_their_bonds_alone": 82, "in_the_pure_crystal": 91}}}, "lowest_resonance": {"frequency_THz": 5.6}, "the_guest's_neighbours": [{"to": "4 C", "distance_Å": 2.06, "stretching_constant_eV_per_Å2": 8.4}], "Si's_neighbours_in_the_pure_crystal": [{"to": "4 C", "distance_Å": 1.88, "stretching_constant_eV_per_Å2": 10.7}], "principal_stiffnesses_against_moving_that_atom_alone_eV_per_Å2": {"Mn": [15.0, 15.0, 15.5], "Si in the pure crystal": [26.3, 27.4, 27.4]}}, "PBEsol": {"mean_conductivity_at_300_K_without_free_carriers_W_per_m_K": {"pure": 415, "1e17 per cm³": 413, "1e18 per cm³": 399, "1e19 per cm³": 329, "1e20 per cm³": 189, "1e21 per cm³": 81.5}, "defects_per_cm3_that_lower_it_by": {"a tenth": 3.4e+18, "half": 7.5e+19}, "with_1e20_defects_per_cm3": {"fall_at_300_K_percent": 54, "added_thermal_resistivity_at_300_K_m_K_per_kW": 2.9, "conductivity_at_300_K_with_part_of_the_scattering_W_per_m_K": {"the change of mass alone": 274, "the change of the bonds alone": 252}, "other_conductivities_W_per_m_K": {"across c, at 300 K": {"pure": 440, "with_defects": 194}, "along c, at 300 K": {"pure": 363, "with_defects": 180}, "at 200 K": {"pure": 888, "with_defects": 331}, "at 400 K": {"pure": 262, "with_defects": 136}, "at 600 K": {"pure": 151, "with_defects": 91.8}, "with boundaries that limit free paths to 20 nm, at 300 K": {"pure": 31.6, "with_defects": 24.1}, "with boundaries that limit free paths to 100 nm, at 300 K": {"pure": 92.0, "with_defects": 50.3}, "with boundaries that limit free paths to 1000 nm, at 300 K": {"pure": 230, "with_defects": 92.4}}, "below_which_half_of_the_heat_is_carried_by_relaxation_times_at_300_K": {"frequency_THz": {"pure": 4.9}, "free_path_nm": {"pure": 850}}, "mean_scattering_rates_of_phonons_at_300_K_per_ns": {"2 THz": {"by_the_defects": 0.25, "by_their_mass_alone": 0.082, "by_their_bonds_alone": 0.13, "in_the_pure_crystal": 2.2}, "3 THz": {"by_the_defects": 1.8, "by_their_mass_alone": 0.48, "by_their_bonds_alone": 0.71, "in_the_pure_crystal": 6.0}, "4 THz": {"by_the_defects": 12, "by_their_mass_alone": 1.9, "by_their_bonds_alone": 2.6, "in_the_pure_crystal": 5.8}, "6 THz": {"by_the_defects": 240, "by_their_mass_alone": 25, "by_their_bonds_alone": 38, "in_the_pure_crystal": 23}, "8 THz": {"by_the_defects": 99, "by_their_mass_alone": 83, "by_their_bonds_alone": 130, "in_the_pure_crystal": 35}, "12 THz": {"by_the_defects": 100, "by_their_mass_alone": 39, "by_their_bonds_alone": 90, "in_the_pure_crystal": 100}}}, "lowest_resonance": {"frequency_THz": 5.4}, "the_guest's_neighbours": [{"to": "4 C", "distance_Å": 2.02, "stretching_constant_eV_per_Å2": 8.2}], "Si's_neighbours_in_the_pure_crystal": [{"to": "4 C", "distance_Å": 1.89, "stretching_constant_eV_per_Å2": 10.3}], "principal_stiffnesses_against_moving_that_atom_alone_eV_per_Å2": {"Mn": [14.0, 14.1, 15.8], "Si in the pure crystal": [24.6, 25.6, 25.6]}}}, "agreement": "At 300 K, 1e20 of these defects per cm³ lower the mean conductivity by 52% in r²SCAN, 54% in HSE06 and 54% in PBEsol. So the methods agree closely on the added resistivity, whose largest value is 1.09 times the smallest. Beside that of the Si that it replaces, the guest's mean stiffness is 43% lower in r²SCAN, 44% lower in HSE06 and 42% lower in PBEsol. In every method the changes of mass and of the bonds scatter about equally. The lowest resonance is at 5.6 THz in r²SCAN, 5.6 THz in HSE06 and 5.4 THz in PBEsol.", "structure": {"host": {"cell_in_Å": {"r²SCAN": {"a": 3.076, "c": 10.071}, "HSE06": {"a": 3.069, "c": 10.048}, "PBEsol": {"a": 3.079, "c": 10.08}}, "sites_in_r²SCAN": [["Si", "2a", 0.0, 0.0, 0.0], ["Si", "2b", 0.3333, 0.6667, 0.25], ["C", "2a", 0.0, 0.0, 0.1874], ["C", "2b", 0.3333, 0.6667, 0.4381]], "starting_structure": "a calculated one from the Alexandria database"}, "the_guest's_place_in_r²SCAN_as_fractions_of_the_cell": [0.999, 0.999, 0.003], "nearby_atoms_in_r²SCAN_in_Å_from_the_guest_with_x_along_a_and_y_in_the_plane_of_a_and_b": [["Mn", 0.0, 0.0, 0.0], ["C", 0.0, 0.0, 2.05], ["C", 1.67, 0.97, -0.71], ["C", -1.67, 0.97, -0.71], ["C", 0.0, -1.93, -0.71], ["Si", -1.52, -0.88, 2.5], ["Si", 0.0, 1.76, 2.5], ["Si", -1.54, 2.65, -0.04], ["Si", 1.52, -2.66, -0.04], ["Si", 1.53, -0.88, 2.5], ["Si", -3.06, 0.02, -0.04], ["Si", -1.52, -2.66, -0.04], ["Si", 3.07, 0.02, -0.04], ["Si", 1.55, 2.65, -0.04], ["Si", 1.55, 0.9, -2.53], ["Si", -1.55, 0.9, -2.53], ["Si", 0.0, -1.79, -2.53], ["C", 0.0, 0.0, -3.17]]}, "notes": {"on all the methods": ["These values are for this defect alone, spread at random, with no clusters or precipitates. The higher concentrations may be far more than the crystal can dissolve.", "A charged defect comes with free carriers or with other defects that balance its charge, and their own scattering is left out, as is any heat that carriers conduct. For a shallow dopant, the free carriers can scatter more than the dopant does.", "The charge's pull on the ions is included only within the supercell. In 16 tests in r²SCAN, carrying it on to 11 Å by Coulomb's law typically raised the added resistivity by about 10% (from −4 to +21%), so it's probably a little low here, unless other charges screen that pull. The rates at the lowest frequencies typically rose by half, and at most nearly threefold, while some others fell. In 56 more tests it moved the lowest resonance by over 10% in about a tenth, and at most by a factor of two.", "Scattering by the defect's spin, or by its hopping between equivalent distortions, is left out.", "Spin–orbit coupling is left out.", "In r²SCAN, the added resistivity at 1e20 per cm³ changes by 2.5% without the finest mesh of wavevectors, by relaxation times, and by 1.1% if the second neighbours' own force constants come from the strain alone.", "The pure crystal's own force constants and scattering rates were calculated once beforehand, in 392 core-hours, which the runs below leave out.", "VASP prints its BRMIX warning once in a charged cell's first, rough run, since that starts from neutral atoms' density. That one is harmless."]}, "run_times": ["r²SCAN relaxation in VASP, 4 runs (72 to 256 atoms): 329 to 8,536 s each on 32 vCPUs (AMD EPYC).", "r²SCAN relaxation in VASP (72 atoms): 374 s on 16 vCPUs (AMD EPYC).", "r²SCAN force constants in VASP, 2 runs (72 atoms): 613 to 1,883 s each on 16 vCPUs (AMD EPYC).", "the change in the force constants, and the supercell's stability, 4 runs: 2 to 3 s each on 4 vCPUs (AMD EPYC).", "r²SCAN force constants in VASP, 3 runs (256 atoms): 4,743 to 5,608 s each on 32 vCPUs (AMD EPYC, Intel Xeon).", "the T-matrix, and the Boltzmann equation in phono3py, 3 runs: 244 to 423 s each on 16 vCPUs (AMD EPYC, Intel Xeon).", "the scattering's phase shifts, for any resonances, 3 runs: 70 to 86 s each on 16 vCPUs (Intel Xeon).", "HSE06 relaxation in VASP (72 atoms): 697 s on 16 vCPUs (AMD EPYC).", "HSE06 single point, with the orbitals' phases, in VASP (72 atoms): 594 s on 16 vCPUs (AMD EPYC).", "HSE06 force constants in VASP, 2 runs (72 atoms): 985 to 1,960 s each on 16 vCPUs (AMD EPYC).", "PBEsol relaxation in VASP (72 atoms): 221 s on 16 vCPUs (Intel Xeon).", "PBEsol force constants in VASP (72 atoms): 587 s on 16 vCPUs (AMD EPYC)."]}